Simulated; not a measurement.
{"formula": "IrSbP", "space_group": "P2_1/c", "property": "point defect", "of": {"defect": "O on P's site"}, "method": {"name": "r²SCAN supercell at one k-point, searched from several starting structures in PBEsol, corrected for its size, and set against HSE06's band edges", "program": "VASP 6.6.1, with our DFT code for the band edges and the permittivity, and pydefect 0.10.1 for the correction"}, "notes": ["Charges from +1 to −3 were calculated, in a supercell of 72 atoms whose images lie 11.7 Å apart. There, at one mean-value k-point, away from Γ, VASP relaxed 19 defect structures with PBEsol, and then, with r²SCAN, the best at each charge that the defect held. A relaxation stops, often at its first step in the second functional, once it is predicted to gain under 4 meV more in the first or 8 meV in the second, and that gain is counted. One that runs out of steps may have up to 50 meV left. The size correction (after Kumagai and Oba) uses a static permittivity of 24 to 25 by axis.", "O₂ is taken as no richer than at 1000 K and 1 bar, and all else is at 0 K.", "Only the nearest neighbours are listed, so longer bonds may be left out."], "caution": "The crystal's structure or ground state is in some doubt; see the notes after the results.", "structure": {"cell": {"a": 6.246, "b": 6.19, "c": 6.265, "beta": 112.44}, "sites": [["Ir", "4e", 0.2058, 0.0168, 0.2018], ["Sb", "4e", 0.3434, 0.623, 0.1372], ["P", "4e", 0.1487, 0.136, 0.8254]], "relaxed_in": "r²SCAN", "starting_structure": "a calculated one from the Alexandria database"}, "values": {"host_band_gap_eV": 1.46, "stable_charges": [1, -1], "further_charges_may_be_stable": true, "transition_levels": [{"charges": "+1/-1", "above_valence_band_eV": 0.7, "below_conduction_band_eV": 0.76}], "formation_energy_with_fermi_level_at_valence_band_top_eV": {"+1": 1.98, "0": 2.7, "-1": 3.38}, "formation_energy_with_fermi_level_in_mid_gap_eV": 2.65, "growth_for_these_energies": {"favours_the_defect": "most", "chemical_potentials_from_elements_at_0_K_eV": {"O": -2.58, "P": -1.23}, "in_equilibrium_with": ["solid IrSb₂ from the Materials Project", "solid Ir₂P from the Materials Project", "solid Sb₂P₄O₁₃ (structure by analogy)"]}, "capture_of_a_carrier": {"charge_before": 1, "captures": "electron", "zero_phonon_line_eV": 0.73, "relaxation_energy_eV": 0.25, "mean_phonon_energy_meV": 11, "huang_rhys_factor": 22.5, "classical_barrier_to_nonradiative_capture_eV": 0.22, "emission_peak_if_radiative_eV": 0.48, "emission_width_at_300_K_eV": 0.27}}, "ground_state": {"method": "r²SCAN", "program": "our DFT code", "energy_above_hull_meV_per_atom": 0, "magnetic_order": "none"}, "notes_on_the_results": {"notes": ["Aligned by the mean electrostatic potential, HSE06's valence-band top lies 0.22 eV below r²SCAN's, and its conduction-band bottom 0.14 eV above r²SCAN's, whose gap is 1.10 eV with the supercell's settings. These values leave out spin–orbit coupling, which narrows the ground state's gap by 0.05 eV. Unless it is said below, a deep level stays put while those edges move, so its depth changes by that edge's shift.", "The level (+1/−1) takes more than one electron at once, but there the charge 0 lies 0.03 eV higher, so near that a negative U isn't shown.", "At a charge of +1, it has 2 Ir at 2.18 to 2.34 Å and 1 Sb at 2.21 Å, where P had 3 Ir at 2.36 Å and 1 Sb at 2.56 Å (of which 1 Ir is now 2.66 Å away), and lies 0.3 Å off the site. At a charge of −1, it has 1 Sb at 2.04 Å and 1 Ir at 2.30 Å, where P had 3 Ir at 2.36 Å and 1 Sb at 2.56 Å (of which 2 Ir are now 2.77 to 2.80 Å away), and lies 0.4 Å off the site.", "At a charge of +1 the defect can capture an electron from the conduction-band bottom, which frees 0.73 eV. The atoms then move, by 2.5 amu^½ Å in mass-weighted distance, and give 0.25 eV to phonons, so the emission peaks at 0.48 eV. Of that relaxation, 0.02 eV is the correction for the cell's size, mostly for the ions' polarisation beyond it. The motion and its forces are only those within the cell. By the forces that set off that motion, the phonons' mean energy is 11 meV, and so the Huang–Rhys factor is 22. That makes the band 0.13 eV wide at half its height in the cold, and 0.27 eV at 300 K. The two states' parabolas cross 0.22 eV up, which is the classical barrier to capture without light. Any error in HSE06's gap passes into these energies. This capture is at the level (+1/0), 0.73 eV above the valence-band top and 0.73 eV below the conduction-band bottom. That isn't among the levels above, since the state at a charge of 0 misses being stable by 0.03 eV where it comes nearest. In that state, with one unpaired electron and 64% of the atoms' spin on two Ir and one O, it has 1 Sb at 2.14 Å and 3 Ir at 2.40 to 2.57 Å, where P had 3 Ir at 2.36 Å and 1 Sb at 2.56 Å. Stiff modes rule the phonons' mean energy, so the Huang–Rhys factor is a lower bound. In our tests in GaN, this method's emission peaks were 0.15 to 0.9 eV too low.", "These further numbers aren't settled. A state at a charge of −2 isn't counted, since some of the charge is in a band. If it is counted, then by r²SCAN's own states, at +1, 0, −1, −2 and −3, (−1/−2) lies 0.08 eV below the conduction-band bottom. A carrier in a wide orbital is counted from its band edge there, and moves with it from r²SCAN to HSE06. The energy of so spread an electron depends on the cell. At its one k-point, the perfect crystal's lowest empty level lies 0.03 eV above the conduction-band bottom.", "The remaining notes are on the crystal's structure and ground state.", "Without spin–orbit coupling, a narrow gap in r²SCAN of a compound of Sb, Te, Hg or Tl can be too wide as well as too narrow."], "on_the_method": {"known_error": "Twenty donors' levels were 0.15 eV from measured ones on average, but the seven deeper than 0.1 eV were 0.4 off and the worst 1.4; formation energies were 0.5 eV off for Schottky and Frenkel pairs, nearly all in halides, and a like calculation of neutral oxygen vacancies was 0.8 eV off."}}, "run_times": {"this_property": ["Our DFT code, r²SCAN single point (12 atoms, 48 k-points): 11 s on 4 vCPUs (Intel Xeon).", "Our DFT code, HSE06 single point with band energies (12 atoms, 72 k-points, bands at 7 k-points): 3.3 min on 16 vCPUs (AMD EPYC).", "Our DFT code, r²SCAN single point with band energies (12 atoms, 96 k-points, bands at 4 k-points): 18 s on 4 vCPUs (AMD EPYC).", "Our DFT code, r²SCAN DFPT Γ-point phonons, permittivity and Born charges with their ground state (12 atoms, 5×5×5 k-mesh, further k-points of its own for the field's response): 1.9 min on 16 vCPUs (AMD EPYC).", "pydefect, finite-size charge corrections, 22 runs: 2 to 3 s each on 4 vCPUs (AMD EPYC), summing to 50 s.", "Its runs, timed or not, include those on the perfect crystal, and any on an element, but not those behind its hull of competing phases."]}}